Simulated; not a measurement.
{"formula": "TaCoRuGa", "space_group": "F-43m", "property": "orbital make-up of the electronic states", "method": {"name": "r²SCAN, with Löwdin's projections of the states", "program": "our DFT code", "known_error": "In our tests on 61 crystals, our DFT code and VASP agreed within 0.05 eV on a centre and 1 point on a share nine times in ten, but another choice of orbitals often changes a share by 10 to 60% of itself, and typically moves a centre by 0.1 eV, or by 0.3 for an early metal's d and 0.7 for a metal's p."}, "notes": ["Our DFT code projects the states on free atoms' orbitals, made orthogonal by Löwdin's method, and our own script averages over energy, so counts and shares are approximate.", "A shell's centre is the mean energy of the middle 80% of its filled states, over all its element's atoms, and its marks are the means around their 10% and 90% points. Its count includes its share of the bonds, so a formally empty shell has one too.", "Energies are from the Fermi level, and states are counted down to −12 eV, or −17 for Ta 5d, Ga 4s and Ga 4p. A shell may have gaps between its marks, so its centre is a mean and needn't be a level. Weight in a distant band can pull a mark far out, and the centre too.", "Densities of states are of both spins, and are converged to about 5%, except beside narrow peaks and in dips. Those at the Fermi level are averaged over about 0.1 eV, so beside a steep edge they take in its tail.", "The rest of the states lies in shells that aren't named, such as most elements' outer s, or in no orbital, as between the atoms. Most metals' empty p shells aren't projected on, so their neighbours' counts and shares take in part of that weight.", "These states are calculated without spin–orbit coupling, which would split Ta 5d.", "The remaining notes are on the crystal's structure and ground state.", "r²SCAN puts the magnetic metals Cr, Fe and Co too low in energy beside many of their compounds, so one that has been made can seem unstable, most of all where that element is among its competing phases.", "r²SCAN can give a metal moments that are too large, or that the real one lacks, and can choose the wrong order."], "values": {"filled_shells": {"Ta 5d": {"electrons_per_atom": 3.9, "centre_eV": -3.36, "lower_mark_eV": -6.2, "upper_mark_eV": -1.3}, "Co 3d": {"electrons_per_atom": 7.8, "centre_eV": -2.52, "lower_mark_eV": -4.3, "upper_mark_eV": -1.1}, "Ru 4d": {"electrons_per_atom": 7.4, "centre_eV": -3.02, "lower_mark_eV": -5.2, "upper_mark_eV": -1.3}, "Ga 4s": {"electrons_per_atom": 1.1, "centre_eV": -7.96, "lower_mark_eV": -9.4, "upper_mark_eV": -3.2}, "Ga 4p": {"electrons_per_atom": 2.5, "centre_eV": -4.04, "lower_mark_eV": -6.4, "upper_mark_eV": -1.3}}, "states_at_the_fermi_level_per_eV_per_atom": 0.32, "mean_states_per_eV_per_atom_in_ranges_from_the_fermi_level": {"−1.5 to 0 eV": 0.6, "−0.3 to 0 eV": 0.27, "0 to 0.3 eV": 0.41, "0 to 1.5 eV": 0.59}, "shares_at_the_fermi_level_percent": {"Ta 5d": 28, "Co 3d": 26, "Ru 4d": 24, "Ga 4p": 14, "Ga 4s": 1, "the rest": 7}, "states_at_the_fermi_level_per_eV_per_atom_of_its_element": {"Ta 5d": 0.35, "Co 3d": 0.33, "Ru 4d": 0.31, "Ga 4s": 0.012, "Ga 4p": 0.18}}, "structure": {"cell": {"a": 6.06}, "sites": [["Ta", "4a", 0, 0, 0], ["Co", "4c", 0.25, 0.25, 0.25], ["Ru", "4d", 0.75, 0.75, 0.75], ["Ga", "4b", 0.5, 0.5, 0.5]], "relaxed_in": "r²SCAN", "starting_structure": "a calculated one from the Open Quantum Materials Database"}, "ground_state": {"method": "r²SCAN", "program": "our DFT code", "energy_above_hull_meV_per_atom": 76, "magnetic_order": "antiferromagnetic"}, "notes_on_the_results": {"notes": ["Within 1.5 eV of the Fermi level the density of states, per eV and atom and averaged over about 0.1 eV, is highest (1.54) at +1.25 eV. Within 1.5 eV of the Fermi level it is lowest (0.040) at +0.80 eV."]}, "run_times": {"this_property": ["Our DFT code, r²SCAN single point with density of states (8 atoms, 384 k-points, 2,475-point k-mesh for the density of states, spin-polarised): 62 s on 16 vCPUs (AMD EPYC)."]}}